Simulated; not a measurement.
{"formula": "Ta2O5", "space_group": "Cm", "property": "band gap under pressure", "method": {"name": "r²SCAN, from cells of slightly less and more volume with the shape and atoms relaxed, at 0 K", "program": "dft", "known_error": "In our tests of r²SCAN on nine mostly stiff crystals without moments, the gap's dE/d ln V was on average 1.0 eV from the measured one and its dE/dP 7 meV per GPa, though a soft crystal's error per GPa can be many times that."}, "notes": ["The slopes leave out spin–orbit coupling, which can change them.", "The remaining notes are on the crystal's structure and ground state.", "In a wide-gap oxide of Ti, V, Nb, Ta, Mo or W, the gap in r²SCAN is typically 0 to 15% below the measured edge of absorption, by our tests."], "caution": "The crystal's structure or ground state is in some doubt; see the notes after the results.", "structure": {"cell": {"a": 12.646, "b": 6.989, "c": 7.149, "beta": 121.84}, "sites": [["Ta", "2a", 0, 0, 0], ["Ta", "2a", 0.0483, 0, 0.5536], ["Ta", "2a", 0.4796, 0, 0.4523], ["Ta", "2a", 0.5438, 0, 0.0457], ["Ta", "4b", 0.2739, 0.2641, 0.0405], ["O", "2a", 0.0739, 0, 0.3191], ["O", "2a", 0.3158, 0, 0.161], ["O", "2a", 0.5091, 0, 0.7393], ["O", "2a", 0.5946, 0, 0.3662], ["O", "2a", 0.7285, 0, 0.1449], ["O", "2a", 0.8262, 0, 0.9457], ["O", "2a", 0.9562, 0, 0.7042], ["O", "4b", 0.1249, 0.208, 0.0603], ["O", "4b", 0.165, 0.1949, 0.737], ["O", "4b", 0.4238, 0.2005, 0.9943], ["O", "4b", 0.4255, 0.269, 0.3751]], "relaxed_in": "r²SCAN", "starting_structure": "a calculated one from the Materials Project"}, "values": {"gap_slope_with_pressure_meV_per_GPa": 22.6, "gap_slope_with_log_volume_eV": -3.31, "least_direct_gap_slope_with_log_volume_eV": -3.41, "hydrostatic_bulk_modulus_GPa": 147}, "ground_state": {"method": "r²SCAN", "program": "dft", "energy_above_hull_meV_per_atom": 56, "band_gap_eV": 3.6, "band_gap_with_spin_orbit_eV": 3.56, "magnetic_order": "none"}, "notes_on_the_results": {"notes": ["With 2% less and more volume (steps of 0.02 in ln V), and the shape and atoms relaxed, the pressure changes by +3.09 and −2.77 GPa, which is a bulk modulus of 147 GPa. Each 1% of volume changes a by 0.28%, b by 0.35% and c by 0.27%, and the angles too.", "The r²SCAN gap changes by +66 meV when squeezed and by −66 meV when stretched, so dE/d ln V is −3.31 eV and dE/dP is 22.6 meV per GPa.", "The least direct gap changes by +69 meV when squeezed and by −67 meV when stretched, so its dE/d ln V is −3.41 eV and its dE/dP is 23.2 meV per GPa.", "The remaining notes are on the crystal's structure and ground state.", "The crystal lies 56 meV per atom above another structure of this formula, one built by analogy with a form of Nb₂O₅, in space group C2/c.", "Another structure of this formula, one from the Materials Project in space group C2/m, lies 42 meV per atom below the crystal."]}, "run_times": {"this_property": ["r²SCAN relaxation in a fixed cell, 9 runs (21 atoms, 144 k-points): from 19 s (1 step) to 55 s (7 steps) on 16 vCPUs (AMD EPYC), summing to 5.6 min.", "r²SCAN single point with band energies, 3 runs (21 atoms, 48 k-points, bands at 54 k-points): 12 to 16 s each on 16 vCPUs (AMD EPYC), summing to 41 s.", "Together these used 1.7 vCPU-hours."]}}